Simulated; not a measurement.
{"formula": "KBaY(BO3)2", "space_group": "R3m", "property": "effective masses", "method": {"name": "r²SCAN without spin–orbit coupling or phonons, as the bare bands' conductivity masses, averaged over each edge's carriers at 300 K", "program": "The DFT code and BoltzTraP2 26.3.1", "known_error": "In our tests against HSE06 with spin–orbit coupling, r²SCAN's mean masses were 8% off for the electrons of 12 semiconductors and 13% off for the holes of nine, which were mostly too light."}, "notes": ["A carrier's mass is the harmonic mean over directions.", "The distance to the next band is the least at one k-point, among the states within 0.1 eV of the edge.", "The remaining notes are on the crystal's structure and ground state.", "The gap in r²SCAN is typically 20 to 30% too narrow, by our tests."], "structure": {"cell": {"a": 5.437, "c": 17.707}, "sites": [["K", "3a", 0, 0, 0], ["Ba", "3a", 0, 0, 0.4289], ["Y", "3a", 0, 0, 0.2218], ["B", "3a", 0, 0, 0.634], ["B", "3a", 0, 0, 0.8092], ["O", "9b", 0.1465, 0.8535, 0.8087], ["O", "9b", 0.1865, 0.8135, 0.3002]], "relaxed_in": "r²SCAN", "starting_structure": "a calculated one from the Materials Project"}, "values": {"electron_mass_mₑ": 0.58, "electron_masses_by_direction_mₑ": {"in the ab plane": 0.64, "along c": 0.48}, "electron_density_of_states_mass_mₑ": 0.57, "effective_density_of_conduction_states_at_300_K_per_cm3": 1.1e+19, "conduction_bottom_at": "Γ", "distance_to_the_next_conduction_band_eV": 0.62, "hole_mass_mₑ": 1.8, "hole_masses_by_direction_mₑ": {"in the ab plane": 1.2, "along c": 42}, "hole_density_of_states_mass_mₑ": 2.9, "effective_density_of_valence_states_at_300_K_per_cm3": 1.2e+20, "valence_top_at": "Γ", "distance_to_the_next_valence_band_eV": 0.5}, "ground_state": {"method": "r²SCAN", "program": "dft", "energy_above_hull_meV_per_atom": 0, "magnetic_order": "none"}, "run_times": {"this_property": ["r²SCAN single point with band energies, 3 runs (11 atoms, 108 k-points): from 11 s (bands at 119 k-points) to 22 s (bands at 102 k-points) on 4 vCPUs, summing to 52 s.", "r²SCAN single point with band energies, 2 runs (11 atoms, 108 k-points, bands at 320 k-points): 12 to 36 s each on 16 vCPUs (Intel Xeon).", "BoltzTraP2, band interpolation and Boltzmann transport (11 atoms, 2 bands, 242 irreducible k-points): 4 s on 4 vCPUs (Intel Xeon).", "Together these used 17 vCPU-minutes."]}}